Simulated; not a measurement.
{"conductor": "RhSi (MnP type)", "space_group": "Pnma (62)", "shape": "a free-standing (010) film", "atoms_in_the_bare_cut's_repeat": "Rh6Si6", "nominal_thickness_nm_at_r²SCAN's_lattice": 0.46, "series": ["The (010) films of RhSi (MnP type)"], "about": "The ballistic conductance counts the channels that are open along the current, with the atoms at rest. It's the most that this perfect periodic structure could pass, with ideal contacts, and isn't a resistivity: a real line conducts far less once it's longer than a mean free path, and roughness can scatter its surface's states most.", "method": "Plane-wave PAW DFT in VASP, in r²SCAN, PBEsol, RPBE and PBEsol+SOC, at 450 eV, with the datasets Si and Rh_pv, about 15 Å of vacuum and no dipole correction. The structure is r²SCAN's, and in PBEsol and RPBE it's scaled evenly to that method's own bulk volume, without being relaxed again. PBEsol+SOC adds spin–orbit coupling to PBEsol's converged potential from a run with no spin, without further self-consistency. The self-consistent run, which gives the work function, has a Gaussian smearing of 0.06 eV, and k-points that span 60 Å or more. In its fixed potential we took the bands and their slopes at 72 k-points in r²SCAN. Our own script then continued each level linearly across its cell of that mesh, found the chemical potential at 300 K, and averaged the number of open channels over the electrons' energies. The bulk's values are calculated likewise, along the same direction. The nominal thickness is that of a layer that holds the conductor's atoms at the bulk's mean volume for an atom. The excess energy is at 0 K, over as much of the bulk crystal as its atoms make. 1 fΩ m² is 10⁻¹⁵ Ω m², and one quantum is 77.5 µS.", "structure_found_by": "It's a flat cut through the crystal. It keeps r²SCAN's bulk lattice along its plane, in the shortest repeat. PBEsol relaxed all its atoms, both as cut and from a shaken start with no symmetry. The shaken one ended no lower, to within 5 meV, so r²SCAN then relaxed the other. Longer repeats and other packings weren't searched, so it needn't be the lowest form, and a real film might reconstruct or break up. r²SCAN's relaxation has 0.1 eV of smearing, and k-points that span 40 Å or more. With those it also tried a start with parallel moments and one with mixed signs. The cell is 0.004 eV lower with moments, so it was relaxed again with them, and the other methods start from those. Each method's final run also started from larger moments, whose state is taken, with no further relaxation, if it's over 3 meV lower. Another magnetic order may be lower still.", "tests": "Our sums gave free electrons' exact conductance within 1% in one, two and three dimensions, but they can miscount at a node or a small gap, usually upwards, unless the mesh there is very fine. Several metals' bulk conductances are within about 1% of those that a second code, our DFT code, gave by another method, and CoSi's and CuAl2's within 3%. A finer mesh moved most tested bulks' by at most about 1%. In seven films, of Cu, Ru, Mo, NiAl, MoP, CoSi and NbAs, a cutoff of 600 eV, 5 Å more vacuum, denser k-points or a finer mesh for the bands moved r²SCAN's conductance by at most 1.1%, its excess energy by 0.4% and its work function by 0.03 eV (0.7%). ", "lab_check": "The conductance hasn't been checked against measurements. The work functions missed our check, on 24 clean faces of ten elements, in films of 1.5 nm or more, against Derry, Kern and Worth's recommended values (as arXiv:1902.07811 quotes them). On average r²SCAN's were 0.28 eV (5.9%) off, PBEsol's 0.20 eV (4.2%) and RPBE's 0.41 eV (8.7%), mostly too low, where our mark was 5%. Their changes between faces were 38 to 43% off, against a mark of 35%, though about 89% had the right sign.", "doubts": ["Some of these results are doubtful; see the notes after them."], "results": {"r²SCAN": {"ballistic_conductance_along": {"[100]": {"in_quanta_of_2e2_over_h_per_nm_of_width": 2.91, "per_area_of_the_cross_section_per_fOhm_m2": 0.486, "the_bulk's_per_fOhm_m2": 0.117, "over_the_bulk's": 4.16, "quanta_with_the_chemical_potential_shifted_by_eV": {"-0.2": 1.81, "-0.1": 2.2, "+0.1": 3.76, "+0.2": 3.64}, "percent_in_the_up_spin": 49, "conductivity_over_the_bulk's_if_all_states_had_one_lifetime": 7.55}, "[001]": {"in_quanta_of_2e2_over_h_per_nm_of_width": 3.05, "per_area_of_the_cross_section_per_fOhm_m2": 0.509, "the_bulk's_per_fOhm_m2": 0.239, "over_the_bulk's": 2.13, "quanta_with_the_chemical_potential_shifted_by_eV": {"-0.2": 3.58, "-0.1": 3.18, "+0.1": 3.04, "+0.2": 2.59}, "percent_in_the_up_spin": 48, "conductivity_over_the_bulk's_if_all_states_had_one_lifetime": 2.42}}, "density_of_states_at_the_chemical_potential_per_eV_and_atom_of_the_conductor": 0.549, "the_bulk's_density_of_states": 0.266, "work_function_eV": 4.83, "excess_energy_eV_per_atom": 0.725, "excess_energy_per_nominal_surface_J_m2": 1.97, "moments_in_the_atoms'_spheres_muB": {"least": 0.0, "most": 0.31, "sum": 1.28}}, "PBEsol": {"lengths_scaled_by": 0.9957, "ballistic_conductance_along": {"[100]": {"in_quanta_of_2e2_over_h_per_nm_of_width": 3.03, "per_area_of_the_cross_section_per_fOhm_m2": 0.509, "the_bulk's_per_fOhm_m2": 0.119, "over_the_bulk's": 4.26, "quanta_with_the_chemical_potential_shifted_by_eV": {"-0.2": 2.24, "-0.1": 2.77, "+0.1": 2.96, "+0.2": 3.18}, "conductivity_over_the_bulk's_if_all_states_had_one_lifetime": 5.96}, "[001]": {"in_quanta_of_2e2_over_h_per_nm_of_width": 3.77, "per_area_of_the_cross_section_per_fOhm_m2": 0.632, "the_bulk's_per_fOhm_m2": 0.24, "over_the_bulk's": 2.63, "quanta_with_the_chemical_potential_shifted_by_eV": {"-0.2": 3.81, "-0.1": 3.69, "+0.1": 3.78, "+0.2": 3.47}, "conductivity_over_the_bulk's_if_all_states_had_one_lifetime": 2.53}}, "density_of_states_at_the_chemical_potential_per_eV_and_atom_of_the_conductor": 0.885, "the_bulk's_density_of_states": 0.284, "work_function_eV": 4.95, "excess_energy_eV_per_atom": 0.776, "excess_energy_per_nominal_surface_J_m2": 2.12, "moments_in_the_atoms'_spheres_muB": "none"}, "RPBE": {"lengths_scaled_by": 1.0105, "ballistic_conductance_along": {"[100]": {"in_quanta_of_2e2_over_h_per_nm_of_width": 2.9, "per_area_of_the_cross_section_per_fOhm_m2": 0.48, "the_bulk's_per_fOhm_m2": 0.116, "over_the_bulk's": 4.15, "quanta_with_the_chemical_potential_shifted_by_eV": {"-0.2": 2.01, "-0.1": 2.26, "+0.1": 3.12, "+0.2": 3.36}, "percent_in_the_up_spin": 47, "conductivity_over_the_bulk's_if_all_states_had_one_lifetime": 6.25}, "[001]": {"in_quanta_of_2e2_over_h_per_nm_of_width": 3.51, "per_area_of_the_cross_section_per_fOhm_m2": 0.58, "the_bulk's_per_fOhm_m2": 0.227, "over_the_bulk's": 2.55, "quanta_with_the_chemical_potential_shifted_by_eV": {"-0.2": 3.51, "-0.1": 3.63, "+0.1": 3.51, "+0.2": 3.35}, "percent_in_the_up_spin": 55, "conductivity_over_the_bulk's_if_all_states_had_one_lifetime": 2.62}}, "density_of_states_at_the_chemical_potential_per_eV_and_atom_of_the_conductor": 0.851, "the_bulk's_density_of_states": 0.3, "work_function_eV": 4.72, "excess_energy_eV_per_atom": 0.609, "excess_energy_per_nominal_surface_J_m2": 1.62, "moments_in_the_atoms'_spheres_muB": {"least": 0.0, "most": 0.13, "sum": 0.54}}, "PBEsol+SOC": {"lengths_scaled_by": 0.9957, "ballistic_conductance_along": {"[100]": {"in_quanta_of_2e2_over_h_per_nm_of_width": 2.73, "per_area_of_the_cross_section_per_fOhm_m2": 0.458, "the_bulk's_per_fOhm_m2": 0.118, "over_the_bulk's": 3.89, "quanta_with_the_chemical_potential_shifted_by_eV": {"-0.2": 1.96, "-0.1": 2.64, "+0.1": 2.78, "+0.2": 2.8}, "conductivity_over_the_bulk's_if_all_states_had_one_lifetime": 5.21}, "[001]": {"in_quanta_of_2e2_over_h_per_nm_of_width": 2.69, "per_area_of_the_cross_section_per_fOhm_m2": 0.451, "the_bulk's_per_fOhm_m2": 0.236, "over_the_bulk's": 1.91, "quanta_with_the_chemical_potential_shifted_by_eV": {"-0.2": 2.86, "-0.1": 2.61, "+0.1": 3.07, "+0.2": 2.91}, "conductivity_over_the_bulk's_if_all_states_had_one_lifetime": 1.35}}, "density_of_states_at_the_chemical_potential_per_eV_and_atom_of_the_conductor": 0.843, "the_bulk's_density_of_states": 0.286}}, "agreement_on_the_conductance_per_area": {"[100]": {"range_across_methods_as_percent_of_their_mean": 10, "it_is": "above the bulk's in every method"}, "[001]": {"range_across_methods_as_percent_of_their_mean": 33, "it_is": "above the bulk's in every method"}}, "inside_the_film": {"about": "In r²SCAN. The shares of the conductance along [100] weigh each state by its projections on the atoms' spheres, which favour d orbitals.", "layers": 3, "spacings_of_the_top_layers_in_the_bulk_and_here_A": [[1.545, 1.446], [1.545, 1.446]], "percent_of_the_conductance_by_layer_from_the_top": [["Rh2Si2", 35.7], ["Rh2Si2", 28.5], ["Rh2Si2", 35.7]]}, "structure_in_r²SCAN": {"repeat_A": [[5.5466, 0.0, 0.0], [0.0, 6.3818, 0.0]], "currents'_directions": {"[100]": [1.0, 0.0, 0.0], "[001]": [0.0, -1.0, 0.0]}, "atoms_A": [["Rh", 5.603, -1.307, 7.615], ["Rh", 8.376, -1.884, 7.615], ["Si", 6.57, -3.43, 7.593], ["Si", 3.797, -6.143, 7.593], ["Rh", 5.487, -5.039, 9.05], ["Rh", 8.26, -4.534, 9.05], ["Si", 4.478, -2.805, 9.05], ["Si", 7.251, -0.386, 9.05], ["Rh", 5.603, -1.307, 10.485], ["Rh", 8.376, -1.884, 10.485], ["Si", 6.57, -3.43, 10.507], ["Si", 3.797, -6.143, 10.507]], "their_moments_muB": [0.29, 0.29, 0.0, 0.0, 0.01, 0.01, 0.0, 0.0, 0.29, 0.29, 0.0, 0.0]}, "notes_on_the_results": {"doubts": ["It has moments in r²SCAN, unlike the bulk in these runs. r²SCAN tends to overestimate a metal's moments, so they may be too large or spurious.", "The methods differ by over half on the largest moment, which is part of their spread.", "PBEsol's state has some spin, which PBEsol+SOC leaves out, so their difference needn't have the size, or even the sign, of spin–orbit coupling's own effect."]}, "run_times": ["r²SCAN relaxation of a bulk crystal, in VASP, 2 runs (8 atoms): 137 to 360 s each on 16 vCPUs (AMD EPYC).", "r²SCAN bands of a bulk crystal, in VASP (8 atoms): 3,902 s on 32 vCPUs (AMD EPYC).", "PBEsol relaxation of a bulk crystal, in VASP, 2 runs (8 atoms): 53 to 428 s each on 16 vCPUs (AMD EPYC).", "PBEsol bands of a bulk crystal, in VASP (8 atoms): 1,360 s on 32 vCPUs (Intel Xeon).", "RPBE relaxation of a bulk crystal, in VASP, 2 runs (8 atoms): 86 to 319 s each on 16 vCPUs (AMD EPYC).", "RPBE bands of a bulk crystal, in VASP (8 atoms): 1,220 s on 32 vCPUs (AMD EPYC).", "PBEsol bands with spin–orbit coupling of a bulk crystal, in VASP (8 atoms): 7,324 s on 32 vCPUs (Intel Xeon).", "PBEsol relaxation of a film, in VASP, 2 runs (12 atoms): 238 to 581 s each on 16 vCPUs (AMD EPYC, Intel Xeon).", "r²SCAN relaxation of a film, in VASP, 2 runs (12 atoms): 671 to 1,031 s each on 16 vCPUs (AMD EPYC, Intel Xeon).", "r²SCAN single point of a film, in VASP, 3 runs (12 atoms): 735 to 1,345 s each on 16 vCPUs (AMD EPYC).", "r²SCAN relaxation of a film, in VASP, which ended unfinished (12 atoms): 2,123 s on 16 vCPUs (Intel Xeon).", "r²SCAN bands of a film, in VASP (12 atoms): 2,589 s on 16 vCPUs (AMD EPYC).", "r²SCAN single point of a bulk crystal, in VASP (8 atoms): 298 s on 16 vCPUs (AMD EPYC).", "PBEsol bands of a film, in VASP (12 atoms): 1,656 s on 16 vCPUs (AMD EPYC).", "PBEsol single point of a film, in VASP (12 atoms): 447 s on 16 vCPUs (AMD EPYC).", "PBEsol single point of a bulk crystal, in VASP (8 atoms): 124 s on 16 vCPUs (AMD EPYC).", "RPBE bands of a film, in VASP (12 atoms): 1,610 s on 16 vCPUs (AMD EPYC).", "RPBE single point of a film, in VASP (12 atoms): 259 s on 16 vCPUs (Intel Xeon).", "RPBE single point of a bulk crystal, in VASP (8 atoms): 185 s on 16 vCPUs (AMD EPYC).", "PBEsol bands with spin–orbit coupling of a film, in VASP (12 atoms): 1,964 s on 16 vCPUs (AMD EPYC)."]}